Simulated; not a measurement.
{"formula": "Sr3Rh4Sb4", "space_group": "Immm", "property": "optical response and colour of a metal", "method": {"name": "r²SCAN", "program": "dft", "known_error": "In our tests on 21 metals, its reflectance near 633 nm missed the measured one by 4 percentage points in the median, but by 19 to 28 in copper, TiN and AuAl₂, and in an earlier test by 38 in VN."}, "notes": ["The spectrum is that of independent particles, without local fields or spin–orbit coupling. The free electrons' damping isn't calculated, but taken as 0.1 eV. The transitions between bands are smeared by 0.1 eV, and their lifetimes, which would smooth peaks and dips, are left out.", "A reflectance is a flat surface's at normal incidence, and the colour is that of its mirror reflection in daylight. They and ε are means over polarisations. The film is free-standing and has that mean ε, and the sunlight is AM1.5G. The sphere is far smaller than the wavelength, and a value for a range is a mean over photon energy. The dip is the lowest clear local minimum from 390 to 750 nm, and its place is only rough.", "The lowest plasmon is taken as the first energy at which ε₁ rises through zero with an ε₂ under 2, or under 5 if that zero is sharp. The strongest peak of energy loss can lie far higher. Over 8 eV ε₁ often grazes zero, so the plasmon can be many eV wide, and another zero could have counted. Its energy hasn't been tested against measurement."], "structure": {"cell": {"a": 4.453, "b": 4.52, "c": 26.626}, "sites": [["Sr", "2a", 0, 0, 0], ["Sr", "4j", 0.5, 0, 0.1468], ["Rh", "4i", 0, 0, 0.2485], ["Rh", "4j", 0.5, 0, 0.3983], ["Sb", "4i", 0, 0, 0.4456], ["Sb", "4j", 0.5, 0, 0.3024]], "relaxed_in": "r²SCAN", "starting_structure": "a calculated one from the Alexandria database"}, "values": {"unscreened_plasma_energy_of_free_electrons_eV": 2.81, "least_unscreened_plasma_energy_over_polarisations_eV": 1.97, "polarisation_of_plasmon_and_onset": "along a", "lowest_plasmon_eV": 13.4, "interband_onset_eV": null, "reflectance_percent": {"450 nm": 44, "550 nm": 47, "633 nm": 52, "650 nm": 53}, "permittivity_at_633_nm": {"ε1": -2.3, "ε2": 12}, "dip_in_reflectance": {"wavelength_nm": 490, "reflectance_percent": 41}, "interband_ε2": {"0.5 eV": 67, "0.75 eV": 32, "1 eV": 22, "1.25 eV": 20, "1.5 eV": 17, "2 eV": 11, "3 eV": 7.6, "5 eV": 6.1}, "plasmonic_quality_−ε1/ε2_at_633_nm": 0.2, "colour_CIELAB": {"L*": 74, "a*": 3, "b*": 5, "C*": 6}, "sunlight_absorbed_by_an_opaque_piece_percent": 49, "daylight_through_a_10_nm_film_percent": 41, "width_of_hyperbolic_range_eV": 0.0, "absorption_of_a_small_sphere_in_water_um2_per_um3": {"400 to 700 nm": 25, "700 to 1350 nm": 6.6}, "mean_interband_ε2_from_800_to_2500_nm": 28}, "ground_state": {"method": "r²SCAN", "program": "dft", "energy_above_hull_meV_per_atom": 25, "magnetic_order": "none"}, "notes_on_the_results": {"notes": ["The free electrons' plasma energy is 2.81 eV (3.5 along a, 2.7 along b and 2.0 along c). The plasmon is given for light polarised along a, where the crystal conducts best. That polarisation's ε₁ first rises through zero at 1.08 eV, but with an ε₂ of 19 that is too damped to count as a plasmon. The lowest zero that is sharp, or has little loss, is the plasmon at 13.40 eV.", "For light polarised along a, the ε₂ of the transitions between bands is already over 1 at 0.3 eV, the lowest energy that is looked at, so no onset is given. A clear window, in which it stays under 1 just above the plasmon, is looked for only where the plasmon lies under 5 eV.", "At 633 nm, by axis, ε is −3.5 + 12i along a, 6.4 + 11i along b and −10 + 12i along c. Depending on the polarisation, it reflects 52% along a, 38% along b and 66% along c, a contrast of 29 points by the unrounded values.", "Between 0.5 and 5 eV, a small sphere of it in water absorbs with its most prominent peak at 3.16 eV, where its cross-section for each volume is 46 μm² per μm³ and ε is −1.2 + 4.4i for the polarisation that absorbs most. The sphere's plasmon needs ε₁ near −3.5 and a small ε₂.", "From 0.85 eV to 3.02 eV, ε₁ is negative for one polarisation and positive for another, and that is the widest of several such stretches. But to count as hyperbolic it has to be larger in size than ε₂ in both, and no such range is 0.05 eV wide. Within that stretch it comes nearest at 1.79 eV, where ε is −4.2 + 15i along a, 7.8 + 11i along b and −11 + 15i along c."]}, "run_times": {"this_property": ["r²SCAN single point with independent-particle optics (11 atoms, 240 k-points, 192 bands, k·p interpolation between the k-points): 4.6 min on 4 vCPUs (AMD EPYC)."]}}